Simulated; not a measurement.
{"material": "amorphous Al₆₇Hf₃₃ oxide", "family": "amorphous high-κ oxides", "design": {"base": "Al", "second": "Hf", "second_percent": 33, "third": null, "third_percent": 0, "fourth": null, "fourth_percent": 0, "nitrogen": 0}, "nominal_atomic_percent": {"Al": 25.14, "Hf": 12.38, "O": 62.48}, "method": "The learned potential PET-MAD-S 1.6 cooled 6 melts of about 100 atoms (starting temperature 3900 to 4400 K) at 87 to 97 K/ps, with its pressure corrected to DFT's, to 45% of their starting temperature, and then to 300 K in a few ps. r²SCAN+rVV10 then relaxed each glass's atoms and volume at 0 K. Springs kept the hot anions from pairing. So fast a quench leaves more disorder than a real glass has, and the composition may really crystallise or unmix. VASP then calculated the cells in r²SCAN+rVV10 at one k-point, without spin. A cell counts as relaxed if no force is over 0.15 eV/Å. A learned potential proposes how the ions follow a strain or a field, and directions in which it slides are pinned. That can leave one cell's modulus a fifth too high. The moduli are Voigt's averages, an upper bound. Neighbours are counted within 1.32 times the cation's usual distance to its three nearest anions, and their means are over the cations. The mean bond length averages each kind of bond's median. The formation energy is from the elements' crystals and molecules, whose runs had their own cutoff and k-meshes, with no correction. The electrons' responses are plain r²SCAN's. The spectrum is of independent electrons on a finer mesh, with the empty bands raised by HSE06's shift. Tauc's line is fitted where α is 30,000 to 200,000 per cm, and no gap is given where it ends well below the cells' lowest transitions. The index is at 633 nm, from ε∞ in a finite field, with that spectrum's dispersion.", "check_against_measurements": {"summary": "Against measurements on dense films and bulk glasses of oxides and oxynitrides, this method's mean error, and its root-mean-square error in a change, were: density 1% low and 5% (45 cases); Young's modulus 18% low and 21% (29 cases); index 1% high and 3% (34 cases); dielectric constant κ 3% low and 37% (76 cases); Tauc gap 13% low and 23% (31 cases, and 1 with no value). Over amorphous materials of all sorts, they were 1% high and 2% for 50 bond lengths, and 1% high and 13% for 53 coordination numbers. No formation energy or thermal conductivity was compared.", "properties": {"density": {"bar": "met", "least_change_taken_as_resolved": "12%"}, "Young's modulus": {"bar": "missed, with an error in a change of 21% (23% among films), against a bar of 11% and 64% for predicting no change", "least_change_taken_as_resolved": "26%"}, "refractive index": {"bar": "missed, with an error in a change of 4.1% among films, against a bar of 3.5% and 19% for predicting no change", "least_change_taken_as_resolved": "7%"}, "dielectric constant κ": {"bar": "missed, with an error in a change of 37% (45% among films), against a bar of 15% and 90% for predicting no change", "least_change_taken_as_resolved": "57%"}, "Tauc gap": {"bar": "missed, with an error in a change of 23%, against a bar of 9% and 39% for predicting no change", "least_change_taken_as_resolved": "26%"}, "mean bond length": {"bar": "missed, with an error in a change of 2.7% among films, against a bar of 2% and 22% for predicting no change", "least_change_taken_as_resolved": "4%"}, "mean coordination number": {"bar": "missed, with an error in a change of 13% (15% among films), against a bar of 10% and 69% for predicting no change", "least_change_taken_as_resolved": "17%"}}}, "density_g_per_cm3": {"mean": 5.678, "standard_error": 0.078, "cells": 6}, "youngs_modulus_gpa": {"mean": 156.777, "standard_error": 9.458, "cells": 6}, "refractive_index": {"mean": 1.842, "standard_error": 0.012, "cells": 4}, "static_dielectric_constant": {"mean": 11.915, "standard_error": 0.736, "cells": 4}, "tauc_gap_ev": {"mean": 5.893, "standard_error": 0.046, "cells": 4}, "mean_coordination": {"mean": 5.196, "standard_error": 0.069, "cells": 6}, "mean_bond_length_angstrom": {"mean": 1.93, "standard_error": 0.004, "cells": 6}, "formation_energy_ev_per_atom": {"mean": -3.402, "standard_error": 0.006, "cells": 6}, "reuss_lower_bound_on_youngs_modulus_gpa": 146.426, "neighbours": {"Al": {"O": {"number": 4.587, "median_distance_angstrom": 1.806}}, "Hf": {"O": {"number": 6.432, "median_distance_angstrom": 2.109}}, "O": {"Al": {"number": 1.845, "median_distance_angstrom": 1.806}, "Hf": {"number": 1.276, "median_distance_angstrom": 2.109}}}, "spectrum": {"note": "Near and below the gap it includes the defect states that so fast a quench leaves.", "photon_energy_ev": [4.9, 5.4, 5.9, 6.4, 6.9, 7.4, 7.9, 8.4, 8.9], "epsilon_2": [0.0, 0.0, 0.036, 0.229, 0.724, 1.528, 2.474, 2.926, 3.111]}, "notes_on_the_results": {"remarks": ["HSE06's highest filled and lowest empty levels at Γ, which may be a defect's, lie 5.76, 5.94, 5.50, 5.49 eV apart in the cells. It puts the six levels on each side of the gap 1.16 eV further apart, on average, than r²SCAN does.", "Tauc's line is fitted to the cells' mean r²SCAN spectrum of independent electrons, raised by that much, where α is 30,000 to 200,000 cm⁻¹. α first reaches 10,000 cm⁻¹ at 6.10 eV and 100,000 cm⁻¹ at 6.85 eV.", "The cells' own indices are 1.850, 1.872, 1.833, 1.814, and those cells' mean density is 5.744 g/cm³."]}, "run_times": ["melt and quench on the learned potential PET-MAD-S 1.6 (with VASP's single points, to correct its pressure), 6 runs (96 to 104 atoms): 6,363 to 7,626 s each on 4 vCPUs (AMD EPYC).", "r²SCAN+rVV10 relaxation in VASP, 6 runs (96 to 104 atoms): 245 to 348 s each on 16 vCPUs (AMD EPYC, Intel Xeon).", "r²SCAN response to a field in VASP, 4 runs (96 to 104 atoms): 639 to 1,336 s each on 16 vCPUs (AMD EPYC, Intel Xeon).", "r²SCAN+rVV10 force constants in VASP, 4 runs (96 to 104 atoms): 453 to 756 s each on 16 vCPUs (AMD EPYC, Intel Xeon).", "r²SCAN+rVV10 elastic constants in VASP, 6 runs (96 to 104 atoms): 577 to 1,031 s each on 16 vCPUs (AMD EPYC, Intel Xeon).", "HSE06 levels in VASP, 4 runs (96 to 104 atoms): 126 to 203 s each on 16 vCPUs (AMD EPYC).", "r²SCAN optical spectrum in VASP, 4 runs (96 to 104 atoms): 306 to 598 s each on 16 vCPUs (AMD EPYC, Intel Xeon)."]}